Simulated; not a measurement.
{"formula": "La3Pd2Ag9", "space_group": "Immm", "property": "optical response and colour of a metal", "method": {"name": "r²SCAN", "program": "dft", "known_error": "In our tests on 21 metals, its reflectance near 633 nm missed the measured one by 4 percentage points in the median, but by 19 to 28 in copper, TiN and AuAl₂, and in an earlier test by 38 in VN."}, "notes": ["The spectrum is that of independent particles, without local fields or spin–orbit coupling. The free electrons' damping isn't calculated, but taken as 0.1 eV. The transitions between bands are smeared by 0.1 eV, and their lifetimes, which would smooth peaks and dips, are left out.", "A reflectance is a flat surface's at normal incidence, and the colour is that of its mirror reflection in daylight. They and ε are means over polarisations. The film is free-standing and has that mean ε, and the sunlight is AM1.5G. The sphere is far smaller than the wavelength, and a value for a range is a mean over photon energy.", "r²SCAN puts the filled d bands of Ag too high, so any transitions from them begin too low, in a true metal by some tenths of an eV. r²SCAN misplaces the f levels of La, so the transitions from or to them are unreliable.", "The lowest plasmon is taken as the first energy at which ε₁ rises through zero with an ε₂ under 2, or under 5 if that zero is sharp. The strongest peak of energy loss can lie far higher. Over 8 eV ε₁ often grazes zero, so the plasmon can be many eV wide, and another zero could have counted. Its energy hasn't been tested against measurement."], "structure": {"cell": {"a": 4.668, "b": 9.906, "c": 13.016}, "sites": [["La", "2a", 0, 0, 0], ["La", "4i", 0, 0, 0.3098], ["Pd", "4h", 0, 0.172, 0.5], ["Ag", "2d", 0.5, 0, 0.5], ["Ag", "8l", 0, 0.2756, 0.1221], ["Ag", "8l", 0, 0.3602, 0.334]], "relaxed_in": "r²SCAN", "starting_structure": "a calculated one from the Alexandria database"}, "values": {"unscreened_plasma_energy_of_free_electrons_eV": 3.49, "least_unscreened_plasma_energy_over_polarisations_eV": 2.52, "polarisation_of_plasmon_and_onset": "along a", "lowest_plasmon_eV": 9.12, "interband_onset_eV": null, "reflectance_percent": {"450 nm": 46, "550 nm": 49, "633 nm": 57, "650 nm": 58}, "permittivity_at_633_nm": {"ε1": -5.5, "ε2": 11}, "interband_ε2": {"0.5 eV": 86, "0.75 eV": 53, "1 eV": 39, "1.25 eV": 28, "1.5 eV": 17, "2 eV": 11, "3 eV": 9.3, "5 eV": 5.9}, "plasmonic_quality_−ε1/ε2_at_633_nm": 0.5, "colour_CIELAB": {"L*": 76, "a*": 4, "b*": 4, "C*": 6}, "sunlight_absorbed_by_an_opaque_piece_percent": 38, "daylight_through_a_10_nm_film_percent": 39, "width_of_hyperbolic_range_eV": 0.0, "absorption_of_a_small_sphere_in_water_um2_per_um3": {"400 to 700 nm": 25, "700 to 1350 nm": 5.6}, "mean_interband_ε2_from_800_to_2500_nm": 41}, "ground_state": {"method": "r²SCAN", "program": "dft", "energy_above_hull_meV_per_atom": 48, "magnetic_order": "none"}, "notes_on_the_results": {"notes": ["The free electrons' plasma energy is 3.49 eV (4.3 along a, 2.5 along b and 3.4 along c). The plasmon is given for light polarised along a, where the crystal conducts best. That polarisation's ε₁ first rises through zero at 3.76 eV, but with an ε₂ of 6.0 that is too damped to count as a plasmon. The lowest zero that is sharp, or has little loss, is the plasmon at 9.12 eV.", "For light polarised along a, the ε₂ of the transitions between bands is already over 1 at 0.3 eV, the lowest energy that is looked at, so no onset is given. A clear window, in which it stays under 1 just above the plasmon, is looked for only where the plasmon lies under 5 eV.", "At 633 nm, by axis, ε is −8.0 + 11i along a, −2.2 + 11i along b and −6.3 + 11i along c. Depending on the polarisation, it reflects 63% along a, 49% along b and 59% along c, a contrast of 14 points.", "The absorption of a small sphere of it in water has no strong, clear peak between 0.5 and 5 eV, but rises to 77 μm² per μm³ by 5 eV. The sphere's plasmon needs ε₁ near −3.5 and a small ε₂.", "From 2.29 eV to 2.68 eV, ε₁ is negative for one polarisation and positive for another, and that is the widest of several such stretches. But to count as hyperbolic it has to be larger in size than ε₂ in both, and no such range is 0.05 eV wide. Within that stretch it comes nearest at 2.40 eV, where ε is −4.2 + 8.6i along a, 0.64 + 11i along b and −1.0 + 9.8i along c."]}, "run_times": {"this_property": ["r²SCAN single point with independent-particle optics (14 atoms, 288 k-points, 144-point k-mesh for the optics, 254 bands, k·p interpolation between the k-points): 94 s on 16 vCPUs (Intel Xeon)."]}}